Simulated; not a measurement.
{"formula": "BiScO3", "space_group": "P2_1/c", "property": "Bader charges", "method": {"name": "r²SCAN, with Bader's analysis of the density", "program": "our DFT code", "known_error": "In our tests on over 100 crystals, our DFT code's and VASP's mean charges of an element differed by 0.01 e in the median, and by about 0.3 e at most, in perchlorates, where our DFT code's match a calculation with all the electrons."}, "notes": ["Sites are numbered by element in the order of the structure's list, and are given only where an element's atoms differ by 0.05 e or more.", "A Bader charge is not an oxidation state: in a salt it's usually smaller, and in an alloy it also counts how the atoms share the space.", "Our own script averages the atoms' charges, and gives any maximum of the density on a bond between two like atoms of a non-metal or metalloid to those atoms.", "The values leave out spin–orbit coupling.", "The remaining notes are on the crystal's structure and ground state.", "With spin–orbit coupling a gap in r²SCAN is usually too narrow, so it needn't be nearer the real one than the gap without."], "structure": {"cell": {"a": 6.638, "b": 5.567, "c": 7.676, "beta": 99.14}, "sites": [["Bi", "4e", 0.1436, 0.2184, 0.142], ["Sc", "4e", 0.4257, 0.7434, 0.0707], ["O", "4e", 0.1297, 0.6558, 0.5783], ["O", "4e", 0.2898, 0.0796, 0.4495], ["O", "4e", 0.4953, 0.5939, 0.3317]], "relaxed_in": "r²SCAN", "starting_structure": "a calculated one from the Alexandria database"}, "values": {"mean_charges_e": {"Bi": 1.88, "Sc": 2.1, "O": -1.32}, "charges_of_unlike_sites_e": {"O1": -1.28, "O2": -1.33, "O3": -1.37}, "mean_basin_volumes_Å3": {"Bi": 19.7, "Sc": 8.5, "O": 13.9}}, "ground_state": {"method": "r²SCAN", "program": "our DFT code", "energy_above_hull_meV_per_atom": 57, "magnetic_order": "none"}, "notes_on_the_results": {"notes": ["The remaining notes are on the crystal's structure and ground state.", "Another structure of this formula, one from the Materials Project in space group C2/c, lies 31 meV per atom below the crystal.", "Without spin–orbit coupling, a wide gap in r²SCAN of an oxide of Bi is typically within about 10% of the measured edge of absorption."]}, "run_times": {"this_property": ["Our DFT code, r²SCAN single point with Bader charges (20 atoms, 150 k-points): 13 s on 16 vCPUs (AMD EPYC)."]}}